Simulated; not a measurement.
{"formula": "RbH5P2O8", "space_group": "C2/c", "property": "Seebeck coefficient against doping and temperature", "of": {"carriers": "electrons"}, "method": {"name": "Boltzmann equation at a constant relaxation time, on HSE06's bands with spin–orbit coupling, as our own script fitted them to its levels and r²SCAN's", "program": "The DFT code and BoltzTraP2 26.3.1", "known_error": "In our only tests with gaps over 1 eV in r²SCAN, on three oxides and TiCoSb, whose gaps reach 2.2 eV, it fell short of all 14 measured coefficients, typically by a third. Our checks add no k-points between the lines that a note describes, so a value can occasionally be off by several times what they show, above all where many bands cross near an edge, as in a supercell."}, "notes": ["Each mass is that of one parabolic band with as many electrons and the same conductivity or Seebeck coefficient.", "The values without an axis are for grains of all orientations side by side. In so low a symmetry the axes are the conductivity's principal ones, which are found anew at each doping and temperature.", "While one sign of carrier conducts, the coefficient depends on how the relaxation time changes with energy, and not on its length. The second set of values has scattering in proportion to the density of states, which in doped crystals missed measurements by more, nearly always falling short, and sometimes had the wrong sign.", "The highest power factor is sought among the dopings of 10¹⁷ to 10²¹ per cm³ that give the coefficient the carriers' own sign, and leave the Fermi level within 0.5 eV of the gap.", "Doping only moves the Fermi level in the static crystal's bands, which is crude at 10²¹ per cm³. Phonon drag and polarons are left out, and whether the crystal can be so doped or so heated isn't calculated.", "The remaining notes are on the crystal's structure and ground state.", "The gap in r²SCAN is typically 20 to 30% too narrow, by our tests."], "caution": "Some of these results are doubtful; see the notes after them.", "values": {"net_doping_per_cm3": [1e+18, 1e+19, 1e+20, 1e+21], "seebeck_coefficient_microvolt_per_K": {"300 K": [-407, -216, -70, null], "600 K": [-497, -301, -126, null], "900 K": [-550, -353, -168, null]}, "seebeck_coefficient_with_scattering_by_density_of_states_microvolt_per_K": {"300 K": [-363, -176, -47, null], "600 K": [-451, -257, -92, null], "900 K": [-503, -307, -128, null]}, "seebeck_coefficient_by_axis_microvolt_per_K": {"best conducting": {"300 K": [-407, -216, -70, null], "600 K": [-497, -302, -127, null], "900 K": [-550, -354, -169, null]}, "second": {"300 K": [-407, -216, -70, null], "600 K": [-497, -301, -126, null], "900 K": [-550, -353, -168, null]}, "third": {"300 K": [-407, -216, -70, null], "600 K": [-497, -301, -126, null], "900 K": [-550, -353, -168, null]}}, "conductivity_over_relaxation_time_1e18_per_ohm_m_s": {"300 K": [0.055, 0.54, 5.3, null], "600 K": [0.054, 0.53, 5.2, null], "900 K": [0.053, 0.52, 5.2, null]}, "conductivity_over_relaxation_time_by_axis_1e18_per_ohm_m_s": {"best conducting": {"300 K": [0.056, 0.56, 5.4, null], "600 K": [0.055, 0.55, 5.4, null], "900 K": [0.054, 0.54, 5.3, null]}, "second": {"300 K": [0.055, 0.55, 5.4, null], "600 K": [0.054, 0.54, 5.3, null], "900 K": [0.053, 0.53, 5.2, null]}, "third": {"300 K": [0.052, 0.52, 5.1, null], "600 K": [0.051, 0.51, 5.0, null], "900 K": [0.05, 0.5, 5.0, null]}}, "fermi_level_above_the_conduction_band_bottom_eV": {"300 K": [-0.06, 0.01, 0.15, null], "600 K": [-0.17, -0.04, 0.13, null], "900 K": [-0.3, -0.12, 0.11, null]}, "conductivity_mass_in_electron_masses": {"300 K": [0.52, 0.52, 0.53, null], "600 K": [0.53, 0.53, 0.54, null], "900 K": [0.54, 0.54, 0.55, null]}, "seebeck_mass_in_electron_masses": {"300 K": [0.51, 0.51, 0.52, null], "600 K": [0.51, 0.51, 0.52, null], "900 K": [0.52, 0.52, 0.52, null]}, "highest_power_factor_over_relaxation_time_1e10_W_per_m_K2_s": {"300 K": 3.0, "600 K": 8.4, "900 K": 15}, "doping_at_that_power_factor_per_cm3": {"300 K": 3e+19, "600 K": 9e+19, "900 K": 2e+20}, "seebeck_coefficient_at_that_power_factor_microvolt_per_K": {"300 K": -132, "600 K": -131, "900 K": -134}, "gap_of_these_bands_eV": 7.61}, "structure": {"cell": {"a": 10.263, "b": 7.778, "c": 9.578, "beta": 102.03}, "sites": [["Rb", "4a", 0, 0, 0], ["H", "4e", 0, 0.304, 0.25], ["H", "8f", 0.1574, 0.4599, 0.4804], ["H", "8f", 0.181, 0.2619, 0.8209], ["P", "8f", 0.1822, 0.4469, 0.1981], ["O", "8f", 0.0819, 0.2994, 0.1777], ["O", "8f", 0.1497, 0.4153, 0.5766], ["O", "8f", 0.179, 0.1311, 0.8136], ["O", "8f", 0.1897, 0.4573, 0.8368]], "relaxed_in": "r²SCAN", "starting_structure": "a calculated one from the Materials Project"}, "ground_state": {"method": "r²SCAN", "program": "dft", "energy_above_hull_meV_per_atom": 0, "magnetic_order": "none"}, "notes_on_the_results": {"notes": ["The bands are r²SCAN's, corrected by a fit to HSE06's own levels at 37 k-points. Near the edges the fit misses a point that is left out of it by about 2 meV, on average.", "The bands have a gap of 7.61 eV, against a gap of 6.48 eV in r²SCAN with spin–orbit coupling.", "Within 0.3 eV of their bottom, the conduction bands have minima at Γ (one valley).", "The sums count the calculated bands' states within 1.2 eV of the band edges, with BoltzTraP2's limit on the Fermi function's argument (fd._FD_XMAX) set to 60. For the second set, our script finds the mean squared velocity at each energy in bins of 0.005 meV, on up to eight randomly shifted k-meshes.", "BoltzTraP2 interpolated the bands from 361 k-points that symmetry leaves distinct, and misses further points near the edges by about 1 meV. The crystal's lattice planes lie up to 9.4 Å apart, so each k-point near a band edge was put on a line of 12 across the zone, at right angles to those planes. As a check, the sums were repeated with lines of half as many, and with a Fourier series that is smoother from one line to the next, each time with other random shifts. That changes the given tables of Seebeck coefficients and conductivities by 4% or less, with a coefficient's size taken as at least 86 μV/K and at most 500.", "A null Seebeck coefficient at one doping is where the Fermi level would lie over 0.5 eV beyond the gap, which wasn't calculated."]}, "run_times": {"this_property": ["r²SCAN+SOC single point with band energies, 5 runs (32 atoms, 30 k-points): from 33 s (bands at 6 k-points) to 86 s (bands at 81 k-points) on 16 vCPUs (Intel Xeon), summing to 4.2 min.", "Gaussian-process model of a hybrid's correction to the bands, 3 runs: 1 s each on 4 vCPUs (AMD EPYC), summing to 3 s.", "HSE06+SOC single point with band energies, 3 runs (32 atoms, 16 k-points, light settings): from 2.4 min to 2.5 min (both of those: bands at 9 k-points) on 32 vCPUs (Intel Xeon), summing to 7.2 min.", "r²SCAN+SOC single point with band energies, 3 runs (32 atoms, 30 k-points): from 1.9 min (bands at 83 k-points) to 10 min (bands at 84 k-points) on 16 vCPUs (Intel Xeon), summing to 18 min.", "BoltzTraP2, band interpolation and Boltzmann transport, 3 runs (32 atoms, 14 bands): from 17 s (361 irreducible k-points) to 22 s (244 irreducible k-points) on 4 vCPUs (AMD EPYC), summing to 60 s.", "BoltzTraP2, band interpolation and search for valleys (32 atoms, 14 bands, 116 irreducible k-points): 4 s on 4 vCPUs (AMD EPYC).", "Together these used 9.8 vCPU-hours."]}}